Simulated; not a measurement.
{"formula": "MgIn2Te4", "space_group": "I-4", "property": "piezoelectric response", "method": {"name": "r²SCAN+rVV10, from the Berry phases and stresses of strained cells, the Born charges and the vibrations at Γ, at 0 K, with the response to a field in r²SCAN", "program": "dft", "known_error": "In our tests of r²SCAN on three crystals like wurtzite, d₃₃ was 2 to 20% from the measured one, and a soft crystal's coefficients, or those whose electrons' and atoms' parts largely cancel, can be much further off."}, "notes": ["The coefficients are the independent ones of one domain, in Voigt's notation, with x along a and y in the plane of a and b. e is for a held strain, and d for a free crystal. Both change sign in the inverted crystal.", "The values leave out spin–orbit coupling.", "The remaining notes are on the crystal's structure and ground state.", "The gap in r²SCAN+rVV10 is typically 20 to 30% too narrow, by our tests.", "With spin–orbit coupling a gap in r²SCAN+rVV10 is usually too narrow, so it needn't be nearer the real one than the gap without."], "caution": "Some of these results are doubtful; see the notes after them.", "structure": {"cell": {"a": 6.28, "c": 12.486}, "sites": [["Mg", "2a", 0, 0, 0], ["In", "2b", 0, 0, 0.5], ["In", "2c", 0, 0.5, 0.25], ["Te", "8g", 0.2273, 0.273, 0.6359]], "relaxed_in": "r²SCAN+rVV10", "starting_structure": "a calculated one from the Materials Project"}, "values": {"largest_longitudinal_e_C_per_m2": 0.17, "largest_longitudinal_d_pC_per_N": 4.1, "largest_shear_d_pC_per_N": 7.9, "size_of_hydrostatic_d_pC_per_N": 0.0, "largest_longitudinal_g_mV_m_per_N": 44.8, "largest_thickness_coupling_k2_percent": 0.6, "largest_shear_thickness_coupling_k2_percent": 1.1, "largest_clamped_film_e31f_C_per_m2": 0.15, "largest_harvesting_figure_GPa": 0.25, "e_C_per_m2": {"e14": 0.14, "e15": 0.04, "e31": 0.02, "e36": 0.15}, "d_pC_per_N": {"d14": 6.5, "d15": 2.0, "d31": 1.0, "d36": 7.6}, "elastic_constants_GPa": {"C11": 37.5, "C12": 20.6, "C13": 22.8, "C33": 41.3, "C44": 20.8, "C66": 19.9, "C16": 0.4}}, "ground_state": {"method": "r²SCAN+rVV10", "program": "dft", "energy_above_hull_meV_per_atom": 0, "magnetic_order": "none"}, "notes_on_the_results": {"notes": ["The longitudinal e is largest in size along (x, y, z) = (0.64, 0.50, 0.58), at +0.17 C/m². Of that, −0.48 comes from the electrons with the atoms held, and +0.65 from the atoms' shifts.", "A plate's most nearly longitudinal thickness vibration has a coupling k² of up to 0.6%, with the plate's normal along (x, y, z) = (0.67, 0.50, 0.55). Along it, the static permittivity with the cell held is 10.3, and the stiffness against stretching is 54 GPa. A shear thickness vibration's k² is up to 1.1%, with the normal along (x, y, z) = (0.09, 0.71, 0.69). Its motion is along (x, y, z) = (0.99, −0.09, −0.07), with an e of 0.15 C/m² in size and a stiffness at zero field of 20.1 GPa. The static permittivity along that normal is 10.4.", "In a film that its substrate holds in the plane, the transverse coefficient e₃₁,f, which is the charge on its faces for a stretch in the plane, is up to 0.15 C/m² in size, with the film's normal along c. With that normal, e₃₁,f is −0.15 C/m² for a stretch along (x, y, z) = (−0.66, 0.75, 0.00), against +0.15 for one across that. Of the −0.15, +0.46 comes from the electrons with the atoms held, and −0.61 from the atoms' shifts, to which the vibration at 151 cm⁻¹ (55% Te and 45% In, by kinetic energy) gives −0.36. The harvesting figure e₃₁,f²/ε is up to 0.25 GPa, with the normal along c, where the film's relative permittivity is 10.9.", "In size, the largest longitudinal d is 4.1 pC/N, along (x, y, z) = (0.65, 0.49, 0.58). The largest voltage coefficient g of a plate with electrodes on its faces, which is d over the free crystal's permittivity, both along its normal, is 44.8 mV m/N, along (x, y, z) = (0.66, 0.49, 0.57). The largest shear coefficient of any cut is 7.9 pC/N in size, with the field along c, and the shear in the plane normal to the field. The crystal isn't polar, so an equal pressure on all sides gives no polarisation.", "The electrons' and the atoms' parts largely cancel, so e and the figures that follow from it are rough."]}, "run_times": {"this_property": ["r²SCAN+rVV10 finite-difference Γ-point phonons with their ground state (7 atoms, 75 k-points): 4.1 min on 4 vCPUs (Intel Xeon).", "r²SCAN DFPT permittivity and Born charges with their ground state (7 atoms, 75 k-points, 7×7×7 k-mesh for the density and further k-points of its own for the field's response): 1.9 min on 4 vCPUs (AMD EPYC 9R45).", "r²SCAN+rVV10 single point with Berry-phase polarisation, 3 runs (7 atoms, 6×6×6 k-mesh): 18 to 35 s each on 4 vCPUs (AMD EPYC), summing to 82 s.", "r²SCAN+rVV10 single point with Berry-phase polarisation, 2 runs (7 atoms, 6×6×6 k-mesh): 19 to 21 s each on 16 vCPUs (AMD EPYC).", "Together these used 40 vCPU-minutes."]}}